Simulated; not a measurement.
{"formula": "Nd2NiGa12", "space_group": "P4/nbm", "property": "electric field gradients and quadrupole couplings", "method": {"name": "r²SCAN", "program": "our DFT code", "known_error": "In our tests on 74 crystals, 83 quadrupole couplings of various elements lay typically 10% from the measured ones, and within 25% four times in five, though small ones can be far off."}, "notes": ["The gradients are for atoms at rest. Vzz is the tensor's principal value of largest size. A coupling is the size of eQVzz/h, for the isotope's tabulated quadrupole moment Q (Stone, IAEA, INDC(NDS)-0833, 2021). A site's number counts its element's sites in the structure's order.", "The gradient at Ni is less sure than the known error says. In our repeats of gradients over 0.3 × 10²¹ V/m² that passed our other checks, our DFT code's and VASP's sizes differed by over a quarter at 17 of 48 sites of Ni and 12 of 44 of Ir, against 4% of all others.", "In our tests on five metals of lanthanides with 4f in the core, each relaxed in both codes, our DFT code's and VASP's gradients at atoms other than the lanthanide and Pt differed by up to a quarter, and small ones and their asymmetries by more.", "Any hyperfine field from the 4f moments of Nd is left out.", "The remaining notes are on the crystal's structure and ground state.", "Nd is calculated as trivalent, with its 4f electrons held in the core, so their moment and levels are left out. Its PAW file is pslibrary's, regenerated with an added f projector that was set by agreement with VASP."], "caution": "Some of these results are doubtful; see the notes after them.", "structure": {"origin_choice": 2, "cell": {"a": 6.014, "c": 15.299}, "sites": [["Nd", "4h", 0.75, 0.25, 0.243], ["Ni", "2c", 0.75, 0.25, 0], ["Ga", "4g", 0.25, 0.25, 0.1824], ["Ga", "4g", 0.25, 0.25, 0.3421], ["Ga", "8m", 0.0003, 0.9997, 0.0834], ["Ga", "8m", 0.0769, 0.9231, 0.5705]], "relaxed_in": "r²SCAN", "starting_structure": "a calculated one from the Materials Project"}, "values": {"sites": {"Nd": {"Vzz_1e21_V_per_m2": null}, "Ni": {"Vzz_1e21_V_per_m2": -1.31, "asymmetry": 0.0, "isotope": "61Ni", "quadrupole_coupling_size_MHz": 5.14, "highest_NQR_line_MHz": 2.57}, "Ga1": {"Vzz_1e21_V_per_m2": -1.94, "asymmetry": 0.0, "Vzz_axis": "along c (towards a neighbouring Ga)", "isotope": "69Ga", "quadrupole_coupling_size_MHz": 8.01, "highest_NQR_line_MHz": 4.01}, "Ga2": {"Vzz_1e21_V_per_m2": -0.75, "asymmetry": 0.0, "Vzz_axis": "along c (towards a neighbouring Ga)", "isotope": "69Ga", "quadrupole_coupling_size_MHz": 3.11, "highest_NQR_line_MHz": 1.55}, "Ga3": {"Vzz_1e21_V_per_m2": 8.03, "asymmetry": 0.02, "Vzz_axis": "at right angles to c", "isotope": "69Ga", "quadrupole_coupling_size_MHz": 33.2, "highest_NQR_line_MHz": 16.6}, "Ga4": {"Vzz_1e21_V_per_m2": -8.69, "asymmetry": 0.57, "Vzz_axis": "towards a neighbouring Ga", "isotope": "69Ga", "quadrupole_coupling_size_MHz": 35.9, "highest_NQR_line_MHz": 18.9}}}, "ground_state": {"method": "r²SCAN", "program": "our DFT code", "energy_above_hull_meV_per_atom": 0, "magnetic_order_without_4f_moments": "none"}, "notes_on_the_results": {"notes": ["In 10²¹ V/m², Vzz comes out as −1.47 (asymmetry 0.10) at Nd. That isn't given as a value, since the 4f electrons are frozen as a round shell, which leaves out their own gradient.", "At Ga1, a coarser mesh of k-points changes the gradient by 10%.", "By Löwdin's projections, Ga1's p orbital along the axis of Vzz holds 0.79 electrons, and the two across it 0.76 each on average; Ga3's p orbital along the axis of Vzz holds 0.58 electrons, and the two across it 0.78 each on average; Ga4's p orbital along the axis of Vzz holds 0.76 electrons, and the two across it 0.58 each on average. These counts move charge from anions to cations, so they compare only between sites with like neighbours, and to about 0.03 electron. In our tests an imbalance of under 0.2 electron followed the gradient poorly.", "At Ni, a coarser mesh of k-points may change the gradient by up to a quarter, or by 0.04 × 10²¹ V/m² where it is small."]}, "run_times": {"this_property": ["Our DFT code, r²SCAN single point with electric field gradients, 2 runs (30 atoms): 27 s (100 k-points) and 41 s (196 k-points) on 16 vCPUs (Intel Xeon).", "Our DFT code, r²SCAN single point (30 atoms, 192 k-points): 46 s on 16 vCPUs (AMD EPYC).", "Together these used 30 vCPU-minutes."]}}